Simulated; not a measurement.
{"formula": "SrSe", "space_group": "Fm-3m", "property": "point defect", "of": {"defect": "Li on Sr's site"}, "method": {"name": "HSE06 supercell at one k-point, with the atoms held where r²SCAN+rVV10 left them after a search in PBEsol, and corrected for its size", "program": "VASP 6.6.1, with our DFT code for the band gap and the permittivities, and pydefect 0.10.1 for the correction", "known_error": "Only two deep acceptors' levels were checked, which were 0.06 and 0.13 eV deeper than measured; it binds localised holes less deeply than our study in r²SCAN, by up to 2 eV in the widest gaps."}, "notes": ["Charges from +1 to −1 were calculated, in a supercell of 54 atoms whose images lie 13.2 Å apart. There, at one mean-value k-point, away from Γ, VASP relaxed nine defect structures with PBEsol, and then, with r²SCAN+rVV10, the best at each charge that the defect held. A relaxation stops, often at its first step in the second functional, once it is predicted to gain under 4 meV more in the first or 8 meV in the second, and that gain is counted. One that runs out of steps may have up to 50 meV left. The size correction (after Kumagai and Oba) uses a static permittivity of 10.2.", "This Li has no valence electron left to give once the defect's charge is −1, so at +1 the further holes are on the host's atoms. Only the nearest neighbours are listed, so longer bonds may be left out.", "The remaining notes are on the crystal's structure and ground state.", "The gap in r²SCAN+rVV10 is typically 20 to 30% too narrow, by our tests."], "caution": "Some of these results are doubtful; see the notes after them.", "values": {"host_band_gap_eV": 3.06, "stable_charges": null, "transition_levels": [{"charges": "+1/-1", "above_valence_band_eV": null, "below_conduction_band_eV": null}]}, "structure": {"cell": {"a": 6.243}, "sites": [["Sr", "4a", 0, 0, 0], ["Se", "4b", 0.5, 0.5, 0.5]], "relaxed_in": "r²SCAN+rVV10", "starting_structure": "a measured one from the Crystallography Open Database"}, "ground_state": {"method": "r²SCAN+rVV10", "program": "our DFT code", "energy_above_hull_meV_per_atom": 0, "magnetic_order": "none"}, "notes_on_the_results": {"notes": ["VASP then ran HSE06 on three of the defect's structures and on the perfect cell, with the atoms held. Those are the states that were stable in r²SCAN or might become so, and the hybrid hasn't tested any other charge. The valence-band top is the perfect cell's highest level, moved by r²SCAN's step from its k-point to the true top, and the gap of 3.1 eV is HSE06's by our DFT code.", "As the Fermi level rises through the gap, the defect's charge seems to go from +1 to −1. (+1/−1) isn't settled: at a charge of 0, the study in r²SCAN, with self-interaction taken out, traps its hole, and the hybrid binds it less than that study does, and by under 0.6 eV if at all, on a structure from that study. Whatever that state's energy, the charges +1 and −1 cross 0.22 eV above the valence-band top and 2.84 eV below the conduction-band bottom, so the acceptor level is at least that deep. The charge of +1 may not be stable at all, since the state at a charge of 0 may lie lower.", "Counting from the valence-band top, the study from r²SCAN+rVV10's energies, in the same gap, has (0/−1) at 0.50 eV. That study's energy at a charge of 0 isn't plain r²SCAN's, whose self-interaction tends to spread a carrier. The trapped hole's energy is taken from its orbital, as calculated in the same structure without that carrier.", "At a charge of −1, it has 6 Se at 3.07 to 3.16 Å, where Sr had 6 Se at 3.12 Å. At a charge of +1, it has 6 Se at 2.70 to 3.28 Å, where Sr had 6 Se at 3.12 Å, and lies 0.6 Å off the site, and 2 Se atoms have moved 1.0 Å towards the defect's site, and two Se have formed a bond of 2.43 Å.", "With self-interaction taken out, the study in r²SCAN traps a hole 0.50 eV from the valence-band top, at a charge of 0. Methods can differ by half an eV or more on such a carrier, even on one structure.", "These further numbers aren't settled. A state at a charge of 0 isn't counted, since a carrier is bound less than in r²SCAN with its self-interaction taken out. If it is counted, then by HSE06's own states, at +1, 0 and −1, the metastable (0/−1) lies 0.11 eV above the valence-band top. The energy of so spread a hole depends on the cell. At its one k-point, the perfect crystal's highest filled level lies 0.15 eV below the valence-band top, and the hole gains up to 0.08 eV by exchange with itself.", "No starting structure put a second hole into the first one's distortion, so a state with two may lie lower than any here, which would deepen its level or add one.", "HSE06 often makes so wide a gap too narrow, by a few tenths of an eV or, in the widest, by over 2 eV, so levels may lie further from one edge or both than is given, and one just inside the true gap may be missed."]}, "run_times": {"this_property": ["Our DFT code, r²SCAN single point, 2 runs (2 atoms): 4 s (5×5×5 k-mesh) and 5 s (9×9×9 k-mesh) on 4 vCPUs (AMD EPYC).", "Our DFT code, r²SCAN single point with band energies, 2 runs (2 atoms, 5×5×5 k-mesh): 3 s (bands at 6 k-points) and 5 s (bands at 46 k-points) on 4 vCPUs (AMD EPYC).", "Our DFT code, HSE06 single point with band energies (2 atoms, 5×5×5 k-mesh, bands at 1 k-point): 9 s on 16 vCPUs (Intel Xeon).", "Our DFT code, r²SCAN single point with band energies (2 atoms, 7×7×7 k-mesh, bands at 4 k-points): 6 s on 4 vCPUs (Intel Xeon).", "Our DFT code, r²SCAN DFPT Γ-point phonons, permittivity and Born charges with their ground state (2 atoms, 5×5×5 k-mesh, further k-points of its own for the field's response): 25 s on 4 vCPUs (Intel Xeon).", "pydefect, finite-size charge corrections, 13 runs: 2 to 3 s each on 4 vCPUs (AMD EPYC), summing to 32 s.", "Its runs, timed or not, include those on the perfect crystal, and the semilocal search for the defect's structures."]}}